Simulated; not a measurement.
{"series": "Ti(N(CH3)2)Cl* → TiCl* + N(CH3)2*, on the clean faces of conductors", "what_changes": "the face", "about": "These values are gathered from the members' own records, and the series may have further members that aren't given here. A pair of members is compared in the methods that have both. The methods disagree on it if two put it in opposite orders, each by more than any stated margin, and it's otherwise too close to tell if one is within that margin. Signs are counted likewise. A percentage is null where the mean size is within the margin. Agreement between methods doesn't show that they're right.", "quantities": [{"quantity": "the reaction's energy, in eV", "methods_and_checks": ["Plane-wave PAW DFT. rev-vdW-DF2 made the structures and vibrations, from starts that learned potentials proposed, and r²SCAN+rVV10, optB88-vdW and RPBE are single points on those structures. optB88-vdW is close kin to rev-vdW-DF2, so their agreement shows little, and RPBE has no dispersion, so it binds large fragments too weakly. A star marks what is adsorbed. Each fragment is alone in its cell on a clean face, where a film that grows is crowded and rough. Energies are electronic, with no zero-point energy unless they say so. Against 9 binding energies of H, O and small molecules on Ru, Rh and Ir, derived from measurements, the mean absolute error was 0.33 eV (29% of the mean size) in rev-vdW-DF2, 0.49 (43%) in r²SCAN+rVV10, 0.33 (29%) in optB88-vdW and 0.29 (25%) in RPBE. In rev-vdW-DF2, all of them were too strong. RPBE's error is mostly that of NH₃ and two alkanes, which it binds too weakly or not at all. In rev-vdW-DF2, 7 differences between them of over 0.2 eV (0.61 on average) were 25% off, and 100% had the right sign. So rev-vdW-DF2 missed our pass mark (0.2 eV and 25%, with differences under 50% off and 85% right in sign). Trends between faces are barely tested. No measured case had a halogen, a precursor or a large ligand, or was on Mo or a compound. In all 26 whole reactions that were checked against tabulated enthalpies (of metal halides, carbonyls and RuO₄), all four methods put the way from the gaseous precursor to the film too far uphill, by a mean 1.6 to 1.9 eV a molecule (47% to 57% of the mean size). Their spread doesn't show this error, and how it's shared among the steps is unknown."], "members": [{"member": "Al₃Ti(110)", "note": "Ti(N(CH3)2)Cl* has a moment in r²SCAN+rVV10 that differs from rev-vdW-DF2's by over 2 μB, so that energy may include the slab's own magnetism. Ti(N(CH3)2)Cl* had the program's warning on its electronic state: unconfirmed state.", "rev-vdW-DF2": 0.43, "r²SCAN+rVV10": 0.37, "optB88-vdW": 0.43, "RPBE": 0.24}, {"member": "C49-TiSi₂(021)", "rev-vdW-DF2": -0.22, "r²SCAN+rVV10": -0.21, "optB88-vdW": -0.2, "RPBE": -0.23}, {"member": "C54-TiSi₂(111)", "rev-vdW-DF2": -0.02, "r²SCAN+rVV10": -0.03, "optB88-vdW": 0.02, "RPBE": 0.05}, {"member": "C54-TiSi₂(131)", "rev-vdW-DF2": 1.06, "r²SCAN+rVV10": 1.19, "optB88-vdW": 1.07, "RPBE": 0.94}, {"member": "TiN(100)", "rev-vdW-DF2": 1.74, "r²SCAN+rVV10": 1.64, "optB88-vdW": 1.7, "RPBE": 1.48}, {"member": "Ti₅Si₃(0001)", "note": "Ti(N(CH3)2)Cl* has no spin in r²SCAN+rVV10, which would make the slab a stronger magnet. Its energy includes rev-vdW-DF2's change with spin less the clean slab's, of -0.04 eV. Ti(N(CH3)2)Cl* had the program's warning on its electronic state: unconfirmed state. TiCl* has no spin in r²SCAN+rVV10, which would make the slab a stronger magnet. Its energy includes rev-vdW-DF2's change with spin less the clean slab's, of -0.07 eV. N(CH3)2* has no spin in r²SCAN+rVV10, which would make the slab a stronger magnet. Its energy includes rev-vdW-DF2's change with spin less the clean slab's, of -0.04 eV. N(CH3)2* had the program's warning on its electronic state: unconfirmed state.", "rev-vdW-DF2": -0.05, "r²SCAN+rVV10": -0.05, "optB88-vdW": 0.03, "RPBE": 0.17}, {"member": "γ-TiAl(110)", "note": "Ti(N(CH3)2)Cl* has a moment, but r²SCAN+rVV10 would make the whole slab a magnet. So that method ran without spin, and its energy includes rev-vdW-DF2's change with spin, of -0.02 eV. Ti(N(CH3)2)Cl* has a moment in RPBE that differs from rev-vdW-DF2's by over 2 μB, so that energy may include the slab's own magnetism. TiCl* has a moment, but r²SCAN+rVV10 would make the whole slab a magnet. So that method ran without spin, and its energy includes rev-vdW-DF2's change with spin, of -0.03 eV.", "rev-vdW-DF2": 0.67, "r²SCAN+rVV10": 0.78, "optB88-vdW": 0.66, "RPBE": 0.61}], "agreement": {"margin": 0.05, "all methods but RPBE": {"on_each_member's_sign": {"agree": 5, "disagree": 0, "too_close_to_tell": 2}, "on_each_pair's_order": {"agree": 20, "disagree": 0, "too_close_to_tell": 1}}, "all methods": {"on_each_member's_sign": {"agree": 5, "disagree": 0, "too_close_to_tell": 2}, "on_each_pair's_order": {"agree": 20, "disagree": 0, "too_close_to_tell": 1}}, "r²SCAN+rVV10 against rev-vdW-DF2": {"on_each_member's_sign": {"agree": 5, "disagree": 0, "too_close_to_tell": 2}, "on_each_pair's_order": {"agree": 20, "disagree": 0, "too_close_to_tell": 1}, "mean_difference": 0.0114, "mean_absolute_difference_as_percent_of_the_mean_size": 10.0, "mean_absolute_difference_in_changes_between_members_as_percent_of_their_mean_size": 11.9}, "optB88-vdW against rev-vdW-DF2": {"on_each_member's_sign": {"agree": 5, "disagree": 0, "too_close_to_tell": 2}, "on_each_pair's_order": {"agree": 20, "disagree": 0, "too_close_to_tell": 1}, "mean_difference": 0.0143, "mean_absolute_difference_as_percent_of_the_mean_size": 4.8, "mean_absolute_difference_in_changes_between_members_as_percent_of_their_mean_size": 5.5}, "RPBE against rev-vdW-DF2": {"on_each_member's_sign": {"agree": 5, "disagree": 0, "too_close_to_tell": 2}, "on_each_pair's_order": {"agree": 20, "disagree": 0, "too_close_to_tell": 1}, "mean_difference": -0.05, "mean_absolute_difference_as_percent_of_the_mean_size": 22.2, "mean_absolute_difference_in_changes_between_members_as_percent_of_their_mean_size": 23.5}}}, {"quantity": "the barrier, as the rise from the reactants to the highest of them, the top and the products, in eV", "methods_and_checks": ["Plane-wave PAW DFT. rev-vdW-DF2 made the structures and vibrations, from starts that learned potentials proposed, and r²SCAN+rVV10, optB88-vdW and RPBE are single points on those structures. optB88-vdW is close kin to rev-vdW-DF2, so their agreement shows little, and RPBE has no dispersion, so it binds large fragments too weakly. A star marks what is adsorbed. Each fragment is alone in its cell on a clean face, where a film that grows is crowded and rough. Energies are electronic, with no zero-point energy unless they say so. Against 15 barriers of small molecules on Ru, Rh, Ir and NiAl, derived from measurements (three are those of functionals that match molecular beams, one of them RPBE), the mean absolute error was 0.41 eV (46% of the mean size) in rev-vdW-DF2, 0.50 (55%) in r²SCAN+rVV10, 0.35 (39%) in optB88-vdW and 0.16 (18%) in RPBE. On average rev-vdW-DF2 put the 7 from the gas 0.56 eV (77%) too low, the 5 splittings on the surface 0.29 eV (31%) too low and the 3 recombinations 0.28 eV (22%) too high. In rev-vdW-DF2, 29 differences between them of over 0.2 eV (0.87 on average) were 58% off, and 86% had the right sign. So rev-vdW-DF2 missed our pass mark (0.2 eV and 25%, with differences under 50% off and 85% right in sign). RPBE met it. Trends between faces are barely tested. No measured case had a halogen, a precursor or a large ligand, or was on Mo or a silicide. In all 26 whole reactions that were checked against tabulated enthalpies (of metal halides, carbonyls and RuO₄), all four methods put the way from the gaseous precursor to the film too far uphill, by a mean 1.6 to 1.9 eV a molecule (47% to 57% of the mean size). Their spread doesn't show this error, and how it's shared among the steps is unknown."], "members": [{"member": "Al₃Ti(110)", "note": "Ti(N(CH3)2)Cl* has a moment in r²SCAN+rVV10 that differs from rev-vdW-DF2's by over 2 μB, so that energy may include the slab's own magnetism. Ti(N(CH3)2)Cl* had the program's warning on its electronic state: unconfirmed state. The top had the program's warning on its electronic state: unconfirmed state.", "rev-vdW-DF2": 0.94, "r²SCAN+rVV10": 0.95, "optB88-vdW": 0.96, "RPBE": 1.03}, {"member": "C49-TiSi₂(021)", "rev-vdW-DF2": 0.29, "r²SCAN+rVV10": 0.31, "optB88-vdW": 0.27, "RPBE": 0.0}, {"member": "C54-TiSi₂(111)", "rev-vdW-DF2": 0.15, "r²SCAN+rVV10": 0.2, "optB88-vdW": 0.14, "RPBE": 0.05}, {"member": "C54-TiSi₂(131)", "note": "On a rigid slab the saddle has no imaginary mode, so its lowest one is left out of the rates.", "rev-vdW-DF2": 1.37, "r²SCAN+rVV10": 1.45, "optB88-vdW": 1.36, "RPBE": 1.21}, {"member": "TiN(100)", "rev-vdW-DF2": 1.83, "r²SCAN+rVV10": 1.8, "optB88-vdW": 1.8, "RPBE": 1.67}, {"member": "Ti₅Si₃(0001)", "note": "Ti(N(CH3)2)Cl* has no spin in r²SCAN+rVV10, which would make the slab a stronger magnet. Its energy includes rev-vdW-DF2's change with spin less the clean slab's, of -0.04 eV. Ti(N(CH3)2)Cl* had the program's warning on its electronic state: unconfirmed state. TiCl* has no spin in r²SCAN+rVV10, which would make the slab a stronger magnet. Its energy includes rev-vdW-DF2's change with spin less the clean slab's, of -0.07 eV. N(CH3)2* has no spin in r²SCAN+rVV10, which would make the slab a stronger magnet. Its energy includes rev-vdW-DF2's change with spin less the clean slab's, of -0.04 eV. N(CH3)2* had the program's warning on its electronic state: unconfirmed state. The top has no spin in r²SCAN+rVV10, which would make the slab a stronger magnet. Its energy includes rev-vdW-DF2's change with spin less the clean slab's, of -0.04 eV. The top had the program's warning on its electronic state: unconfirmed state.", "rev-vdW-DF2": 0.53, "r²SCAN+rVV10": 0.6, "optB88-vdW": 0.52, "RPBE": 0.53}, {"member": "γ-TiAl(110)", "note": "Ti(N(CH3)2)Cl* has a moment, but r²SCAN+rVV10 would make the whole slab a magnet. So that method ran without spin, and its energy includes rev-vdW-DF2's change with spin, of -0.02 eV. Ti(N(CH3)2)Cl* has a moment in RPBE that differs from rev-vdW-DF2's by over 2 μB, so that energy may include the slab's own magnetism. TiCl* has a moment, but r²SCAN+rVV10 would make the whole slab a magnet. So that method ran without spin, and its energy includes rev-vdW-DF2's change with spin, of -0.03 eV. The top has a moment, but r²SCAN+rVV10 would make the whole slab a magnet. So that method ran without spin, and its energy includes rev-vdW-DF2's change with spin, of -0.04 eV. The top has a moment in RPBE that differs from rev-vdW-DF2's by over 2 μB, so that energy may include the slab's own magnetism.", "rev-vdW-DF2": 1.09, "r²SCAN+rVV10": 1.22, "optB88-vdW": 1.11, "RPBE": 1.17}], "agreement": {"margin": 0.05, "all methods but RPBE": {"on_each_member's_sign": {"agree": 7, "disagree": 0}, "on_each_pair's_order": {"agree": 21, "disagree": 0}}, "all methods": {"on_each_member's_sign": {"agree": 5, "disagree": 0, "too_close_to_tell": 2}, "on_each_pair's_order": {"agree": 19, "disagree": 0, "too_close_to_tell": 2}}, "r²SCAN+rVV10 against rev-vdW-DF2": {"on_each_member's_sign": {"agree": 7, "disagree": 0}, "on_each_pair's_order": {"agree": 21, "disagree": 0}, "mean_difference": 0.0471, "mean_absolute_difference_as_percent_of_the_mean_size": 6.3, "mean_absolute_difference_in_changes_between_members_as_percent_of_their_mean_size": 8.6}, "optB88-vdW against rev-vdW-DF2": {"on_each_member's_sign": {"agree": 7, "disagree": 0}, "on_each_pair's_order": {"agree": 21, "disagree": 0}, "mean_difference": -0.00571, "mean_absolute_difference_as_percent_of_the_mean_size": 1.9, "mean_absolute_difference_in_changes_between_members_as_percent_of_their_mean_size": 3.0}, "RPBE against rev-vdW-DF2": {"on_each_member's_sign": {"agree": 5, "disagree": 0, "too_close_to_tell": 2}, "on_each_pair's_order": {"agree": 19, "disagree": 0, "too_close_to_tell": 2}, "mean_difference": -0.0771, "mean_absolute_difference_as_percent_of_the_mean_size": 14.2, "mean_absolute_difference_in_changes_between_members_as_percent_of_their_mean_size": 22.9}}}]}